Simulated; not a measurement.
{"formula": "Ti5NiSb2", "space_group": "I4/mcm", "property": "magnetic ground state among collinear orders", "method": {"name": "r²SCAN", "program": "dft", "known_error": "On metals of V to Ni other than oxides and halides in our tests, it told rightly whether a magnet has a net moment or is an antiferromagnet in 82 of 96, made strong magnets' net moments 14% too large on average, and gave moments to 13 of 22 that have no magnetic order. Its competing phases and elements may have used any of our builds. Put on one zero, their energies agreed within 0.13 meV per atom in nine of ten, but about one magnetic run in fifty ended in another state."}, "notes": ["The moments are spins alone, and a site's is that within a sphere whose radius is about 0.4 of its atom's shortest bond.", "A label such as Ti1 counts that element's sites, in the structure's order.", "The values with spin–orbit coupling rest on a further run, with no atom moved and the spins started along c. All the others leave it out.", "Moments that are too large can reverse the polarisation's sign, as they do in iron.", "In our tests r²SCAN made most magnetic metals' net moments too large, a few by over half. A weak moment can be several times too large, and even a large one may not be real."], "caution": "Some of these results are doubtful; see the notes after them.", "structure": {"cell": {"a": 10.415, "c": 5.09}, "sites": [["Ti", "4b", 0, 0.5, 0.25], ["Ti", "16k", 0.0711, 0.2061, 0], ["Ni", "4a", 0, 0, 0.25], ["Sb", "8h", 0.1639, 0.6639, 0]], "relaxed_in": "r²SCAN", "starting_structure": "a calculated one, made by putting other elements into a structure from the Materials Project or the Crystallography Open Database and relaxing it with the learned potential PET-OMat"}, "values": {"magnetic_order": "ferromagnetic", "kind_of_order_is_decided_in_this_method": true, "net_moment_μB_per_formula_unit": 2.45, "magnetisation_T": 0.21, "site_moments_μB": {"Ti1": -0.11, "Ti2": 0.42, "Ni": 0.36}, "spin_polarisation_at_fermi_level_percent": -30, "with_spin_orbit": {"sizes_of_spin_moments_μB": {"Ti": {"from": 0.07, "to": 0.42}, "Ni": 0.37}, "net_spin_moment_μB_per_formula_unit": 2.5}, "without_it_on_the_same_k_points": {"sizes_of_spin_moments_μB": {"Ti": {"from": 0.07, "to": 0.42}, "Ni": 0.37}, "net_spin_moment_μB_per_formula_unit": 2.5}, "list_of_orders": [{"order": "parallel spins", "energy_meV_per_magnetic_atom": 0}, {"order": "spins opposed in none of the Ti2–Ti2 pairs at 2.94 Å, none at 3.21 Å and half at 3.28 Å", "energy_meV_per_magnetic_atom": 5.1}, {"order": "spins opposed in none of the Ti2–Ti2 pairs at 2.94 Å, all at 3.21 Å and none at 3.28 Å (no moment on Ni)", "energy_meV_per_magnetic_atom": 6.2}, {"order": "spins opposed in none of the Ti2–Ti2 pairs at 2.94 Å, none at 3.21 Å and all at 3.28 Å (0.3 μB on Ni)", "energy_meV_per_magnetic_atom": 7.9}]}, "ground_state": {"method": "r²SCAN", "program": "dft", "energy_above_hull_meV_per_atom": 15}, "notes_on_the_results": {"notes": ["By their coarse meshes of k-points, the list's energies can be several meV off.", "The polarisation is averaged over about 0.1 eV, and is negative since it favours the minority spin.", "DFT often gives a metal weak moments that the real one lacks, so this one's may not be real.", "This is the lowest state found from 16 collinear starts. The list's distances and energies, per magnetic atom, are from rougher runs with fewer k-points, on the structure relaxed from parallel spins. With the two compared states relaxed and with the full k-points, the best other state lies 4.6 meV per magnetic atom higher. The list leaves out further states, from +9.8 up. The atoms that count as magnetic here are 4/5 of the Ti and all of the Ni."]}}